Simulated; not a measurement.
{"formula": "BaFeCr2O8", "space_group": "C2/m", "property": "magnetic ordering temperature, exchange couplings and magnons", "method": {"name": "r²SCAN+U (U = 2.5 eV on Fe and 1 eV on Cr) fit to collinear orders' energies, with a classical Monte Carlo", "program": "The DFT code and UppASD 6.0.2", "known_error": "On oxides and fluorides with a U it was mostly too low, and came within a quarter of the measured ordering temperature for 7 of 9 in our first test but only 1 of 11 in a second, where it gave 0.1 to 2 times the measured one, and it was far too high for a ferromagnetic iodide."}, "notes": ["These values belong to the calculated collinear order, which may well not be the real one, and another order would have others.", "The couplings are from the energies of collinear orders, with the relaxed crystal held. 10 runs were made, in cells of up to 24 atoms. The k-meshes have 54 to 60 points.", "The model leaves out anisotropy, which can hold a collinear order against a small gain.", "The Curie–Weiss temperature is much rougher than an ordering temperature, and can have the wrong sign where couplings compete.", "A coupling's neighbours are the number of such pairs that an atom of its first site has, on average.", "With the same couplings, quantum spins S would have mean-field and Curie–Weiss temperatures (S + 1)/S times as large as these classical ones.", "With a U the couplings and magnons may still be too strong. Classical spins order too low, which can hide that in the temperature.", "The remaining notes are on the crystal's structure and ground state.", "In our tests on oxides, the gap in r²SCAN with a U missed measured ones by 0.5 eV on average, and was about as often too wide as too narrow.", "r²SCAN+U can choose the wrong magnetic order, or give one to a crystal that really has none."], "caution": "Some of these results are doubtful; see the notes after them.", "structure": {"cell": {"a": 8.575, "b": 5.506, "c": 7.751, "beta": 95.17}, "sites": [["Ba", "2a", 0, 0, 0], ["Fe", "2c", 0, 0, 0.5], ["Cr", "4i", 0.3758, 0, 0.7149], ["O", "4i", 0.2342, 0, 0.5627], ["O", "4i", 0.3127, 0, 0.9083], ["O", "8j", 0.0163, 0.2515, 0.3033]], "relaxed_in": "r²SCAN+U (U = 2.5 eV on Fe and 1 eV on Cr)", "starting_structure": "a calculated one, made by putting other elements into a structure from the Materials Project or the Crystallography Open Database and relaxing it with the learned potential PET-OMat"}, "values": {"curie_temperature_K": null, "mean_field_temperature_K": 48, "curie_weiss_temperature_K": 47, "model_keeps_the_order": false, "magnon_bandwidth_meV": null, "mean_spins_with_what_they_induce_μB": {"Fe": 4.0}, "chief_couplings": [{"pair": "Fe–Fe", "distance_Å": 5.1, "neighbours": 4, "J_meV": 3.6}, {"pair": "Fe–Fe", "distance_Å": 5.51, "neighbours": 2, "J_meV": -1.06}, {"pair": "Fe–Fe", "distance_Å": 7.75, "neighbours": 2, "J_meV": 0.01}, {"pair": "Fe–Fe", "distance_Å": 8.95, "neighbours": 4, "J_meV": -0.01}]}, "ground_state": {"method": "r²SCAN+U", "program": "dft", "energy_above_hull_meV_per_atom": 56, "magnetic_order": "ferromagnetic", "kind_of_order_is_decided_in_this_method": false}, "notes_on_the_results": {"notes": ["They are fitted to E = −Σ J e·e over pairs of unit vectors, so a positive J favours parallel spins. There are 4 couplings, out to 8.9 Å, which take in those of longer bonds. The fit has no separate term for one bond within that reach. The fit misses the energies by 0.00 meV per spin, where those energies span 14 meV per spin.", "All of one atom's couplings add up to: Fe +12.3 meV.", "Cooled in UppASD, the model ends in another collinear order, 0.04 meV per spin below this order. That gain is 0.6% of the cooled state's energy. In that state the Fe–Fe pairs at 7.75 Å that are parallel in this order have a mean cosine of −1.00, and the Fe–Fe pairs at 8.95 Å that are parallel in this order have a mean cosine of −1.00.", "In a classical Monte Carlo (UppASD) the cooled state orders at 20 K, against 48 K in mean field. Since that state isn't the collinear order that was calculated, only the mean-field figure, which is nearly the same for both, is given as a value. In one direction its order has next to no stiffness, since its layers or chains are hardly coupled or since couplings cancel, and a lone layer or chain of such spins never quite orders. So the Monte Carlo's figure is only an estimate: the temperature at which the order spreads across the finite sample that was simulated, or across one of its layers. Whether and where the real crystal orders would depend on its anisotropy and on quantum fluctuations, which are left out.", "The remaining notes are on the crystal's structure and ground state.", "The magnetic order is undecided, since the lowest states are too close to rank with confidence.", "The gap depends on the order: in r²SCAN+U and on the same k-points, another state, with opposed spins and no net moment, has a gap that is 0.05 eV wider."]}, "run_times": {"this_property": ["r²SCAN+U single point, 10 runs (24 atoms, spin-polarised): from 14 s (60 k-points) to 66 s (54 k-points) on 16 vCPUs (AMD EPYC), summing to 4.2 min.", "UppASD, classical Heisenberg Monte Carlo temperature scan with the model's ground state (1 spin and 6 couplings per cell, supercells of some thousands of spins): 60 s on 16 vCPUs (AMD EPYC).", "Together these used 83 vCPU-minutes."]}}